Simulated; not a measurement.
{"formula": "Sr2YRh4Sn3", "space_group": "P-4m2", "property": "Mössbauer parameters", "of": {"nucleus": "119Sn"}, "method": {"name": "r²SCAN", "program": "dft", "known_error": "In our tests its isomer shifts missed 27 measured ones by 0.12 mm/s on average, and its splittings were typically a quarter off, and too large for tin(II)."}, "notes": ["The parameters are for atoms at rest. Velocities are for the γ ray of 23.87 keV. The splitting has the sign of eQVzz, for the excited level's tabulated quadrupole moment Q of −132 mb (Stone, IAEA, INDC(NDS)-0833, 2021). A site's number counts its element's sites in the structure's order.", "The isomer shift is against CaSnO₃ or SnO₂, from the density at the nucleus by a straight line that is fitted to the measured shifts of 27 sites. How well it ranks similar crystals hasn't been tested.", "Spin–orbit coupling is left out, which can move the gradients at and beside Sn. In our tests it moved some heavy elements' by next to nothing, and Bi's in Bi₂Se₃ by over half."], "structure": {"cell": {"a": 4.485, "c": 11.36}, "sites": [["Sr", "2g", 0, 0.5, 0.267], ["Y", "1a", 0, 0, 0], ["Rh", "1c", 0.5, 0.5, 0.5], ["Rh", "1d", 0, 0, 0.5], ["Rh", "2g", 0, 0.5, 0.8575], ["Sn", "1b", 0.5, 0.5, 0], ["Sn", "2g", 0, 0.5, 0.6214]], "relaxed_in": "r²SCAN", "starting_structure": "a calculated one from the Alexandria database"}, "values": {"sites": {"Sn1": {"isomer_shift_mm_per_s": 1.67, "quadrupole_splitting_mm_per_s": -0.07, "Vzz_1e21_V_per_m2": 0.81, "asymmetry": 0, "Vzz_axis": "along c"}, "Sn2": {"isomer_shift_mm_per_s": 1.73, "quadrupole_splitting_mm_per_s": 0.56, "Vzz_1e21_V_per_m2": -6.76, "asymmetry": 0.12, "Vzz_axis": "along c (towards a neighbouring Rh)"}}, "mean_isomer_shift_mm_per_s": 1.71}, "ground_state": {"method": "r²SCAN", "program": "dft", "energy_above_hull_meV_per_atom": 19, "magnetic_order": "none"}, "notes_on_the_results": {"notes": ["By Löwdin's projections, Sn1's valence shell holds 1.31 s and 2.87 p electrons, of which the p orbital along the axis of Vzz holds 0.98 electrons, and the two across it 0.95 each on average; Sn2's valence shell holds 1.31 s and 2.79 p electrons, of which the p orbital along the axis of Vzz holds 0.97 electrons, and the two across it 0.91 each on average. These counts move charge from anions to cations, so they compare only between sites with like neighbours, and to about 0.03 electron. In our tests an imbalance of under 0.2 electron followed the gradient poorly. In a few test crystals an s electron was worth about +3.6 mm/s of shift, and a p electron −0.4."]}, "run_times": {"this_property": ["r²SCAN single point with electric field gradients (10 atoms, 1,620 k-points): 31 s on 16 vCPUs (AMD EPYC).", "r²SCAN single point with electric field gradients (10 atoms, 784 k-points): 52 s on 4 vCPUs (AMD EPYC).", "r²SCAN single point (10 atoms, 384 k-points): 41 s on 4 vCPUs (AMD EPYC).", "Together these used 14 vCPU-minutes."]}}